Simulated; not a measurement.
{"formula": "PbUO4", "space_group": "C2/c", "property": "spin–orbit splittings at the band edges", "method": {"name": "r²SCAN with spin–orbit coupling", "program": "dft", "known_error": "In our tests on 11 semiconductors with no atom heavier than tellurium, r²SCAN's split-off energies were typically 5% under the measured ones (in Carrier and Wei, arXiv:cond-mat/0403409), while its gaps are usually too narrow, and its spin splittings have had only one test against measurement (Sakano et al., arXiv:1205.3005)."}, "notes": ["The bands, and so the gap, were made self-consistent with spin–orbit coupling, with no atom moved.", "The crystal has an inversion, which with time reversal keeps every level twofold, so no band's spins are split.", "Coordinates of k are in the reciprocal axes of the conventional cell.", "The remaining notes are on the crystal's structure and ground state.", "Where empty 5f levels set the gap, that in r²SCAN can be far narrower than a hybrid functional's, and we haven't tested it against measurement.", "With spin–orbit coupling a gap in r²SCAN is usually too narrow, so it needn't be nearer the real one than the gap without."], "structure": {"cell": {"a": 12.541, "b": 5.339, "c": 5.986, "beta": 104.33}, "sites": [["Pb", "4e", 0, 0.2322, 0.25], ["U", "4c", 0.25, 0.25, 0], ["O", "8f", 0.1033, 0.0868, 0.9599], ["O", "8f", 0.192, 0.5197, 0.1824]], "relaxed_in": "r²SCAN", "starting_structure": "a guess, made by putting other elements into another crystal's structure, and relaxing or resizing it with learned potentials"}, "values": {"r²SCAN_gap_without_the_coupling_eV": 2.21, "r²SCAN_gap_with_the_coupling_eV": 1.87, "valence_top_at": "zone-boundary point k = (0.5, 0.5, −0.5)", "conduction_bottom_at": "zone-boundary point k = (0.5, 0.5, −0.5)", "valence_spin_splitting_meV": 0, "valence_spin_splitting_coefficient_α_eV_Å": 0, "conduction_spin_splitting_meV": 0, "conduction_spin_splitting_coefficient_α_eV_Å": 0}, "ground_state": {"method": "r²SCAN", "program": "dft", "energy_above_hull_meV_per_atom": 0, "magnetic_order": "none"}, "notes_on_the_results": {"notes": ["Without the coupling, the valence edge at the zone-boundary point k = (0.5, 0.5, −0.5) has three levels within 631 meV. With it, the second pair of levels there lies 495 meV lower than the first, and the third 814 meV lower. The closest fit to one threefold level has a split-off energy of 391 meV. That doesn't count as a value, since levels so far apart may be unrelated, and fit by chance.", "Without the coupling, the conduction edge isn't a threefold level that lies clear of the other bands, so it gets no split-off energy."]}, "run_times": {"this_property": ["r²SCAN+SOC single point with band energies (12 atoms, 48 k-points, with a search for the band edges over many further k-points): 17 s on 16 vCPUs (Intel Xeon)."]}}